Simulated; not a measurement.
{"formula": "Ca3Zn8Al", "space_group": "R3m", "property": "orbital make-up of the electronic states", "method": {"name": "r²SCAN, with Löwdin's projections of the states", "program": "our DFT code", "known_error": "In our tests on 61 crystals, our DFT code and VASP agreed within 0.05 eV on a centre and 1 point on a share nine times in ten, but another choice of orbitals often changes a share by 10 to 60% of itself, and typically moves a centre by 0.1 eV, or by 0.3 for an early metal's d and 0.7 for a metal's p."}, "notes": ["Our DFT code projects the states on free atoms' orbitals, made orthogonal by Löwdin's method, and our own script averages over energy, so counts and shares are approximate.", "A shell's centre is the mean energy of the middle 80% of its filled states, over all its element's atoms, and its marks are the means around their 10% and 90% points. Its count includes its share of the bonds, so a formally empty shell has one too.", "In our tests against measurement (in arXiv:1505.05245 and arXiv:2007.11150), r²SCAN put the d states of Zn and Cd 1.6 to 3.2 eV too high.", "Energies are from the Fermi level, and states are counted down to −17 eV. A shell may have gaps between its marks, so its centre is a mean and needn't be a level. Weight in a distant band can pull a mark far out, and the centre too.", "Densities of states are of both spins, and are converged to about 5%, except beside narrow peaks and in dips. Those at the Fermi level are averaged over about 0.1 eV, so beside a steep edge they take in its tail.", "The empty d shell of Ca is projected on for the shares, and not for the counts.", "The d shell of Ca is wide enough to take in part of the neighbours' states, so its weight at the Fermi level can be too high."], "caution": "Some of these results are doubtful; see the notes after them.", "structure": {"cell": {"a": 5.405, "c": 26.216}, "sites": [["Ca", "3a", 0, 0, 0], ["Ca", "3a", 0, 0, 0.1258], ["Ca", "3a", 0, 0, 0.5057], ["Zn", "3a", 0, 0, 0.3141], ["Zn", "3a", 0, 0, 0.8148], ["Zn", "9b", 0.1657, 0.8343, 0.8984], ["Zn", "9b", 0.1671, 0.8329, 0.3956], ["Al", "3a", 0, 0, 0.6319]], "relaxed_in": "r²SCAN", "starting_structure": "a calculated one from the Alexandria database"}, "values": {"filled_shells": {"Zn 3d": {"electrons_per_atom": 10.0, "centre_eV": -7.56, "lower_mark_eV": -8.1, "upper_mark_eV": -7.1}, "Al 3p": {"electrons_per_atom": 3.2, "centre_eV": -2.86, "lower_mark_eV": -6.9, "upper_mark_eV": -0.6}}, "states_at_the_fermi_level_per_eV_per_atom": 0.39, "mean_states_per_eV_per_atom_in_ranges_from_the_fermi_level": {"−1.5 to 0 eV": 0.38, "−0.3 to 0 eV": 0.37, "0 to 0.3 eV": 0.36, "0 to 1.5 eV": 0.44}, "shares_at_the_fermi_level_percent": {"Ca 3d": 37, "Al 3p": 8, "Zn 3d": 2, "the rest": 54}, "states_at_the_fermi_level_per_eV_per_atom_of_its_element": {"Ca 3d": 0.57, "Zn 3d": 0.009, "Al 3p": 0.37}}, "ground_state": {"method": "r²SCAN", "program": "our DFT code", "energy_above_hull_meV_per_atom": 105, "magnetic_order": "none"}, "notes_on_the_results": {"notes": ["Within 1.5 eV of the Fermi level the density of states, per eV and atom and averaged over about 0.1 eV, is highest (0.64) at the upper end of that range. Within 1.5 eV of the Fermi level it is lowest (0.29) at −1.10 eV.", "The rest of the states lies in shells that aren't named, such as most elements' outer s, or in no orbital, as between the atoms. At the Fermi level it is so large that the named shells are a poor description. Most metals' empty p shells aren't projected on, so their neighbours' counts and shares take in part of that weight."]}, "run_times": {"this_property": ["Our DFT code, r²SCAN single point with density of states, 2 runs (12 atoms, 8×8×8 k-mesh, 14×14×14 k-mesh for the density of states): 92 s to 2.0 min each on 16 vCPUs (Intel Xeon).", "Of these, the runs added for the analysis of the shells (methods run: r²SCAN) used 33 vCPU-minutes.", "Of these, the runs added for the analysis of the Fermi level (methods run: r²SCAN) used 25 vCPU-minutes.", "A calculation may also rest on runs that weren't added for it."]}}